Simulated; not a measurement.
{"formula": "C17H12N2O3", "space_group": "Cc", "property": "refractive index and optical absorption", "method": {"name": "r²SCAN+rVV10 by independent particles, moved to HSE06's gap, without excitons, local fields, phonons or spin–orbit coupling", "program": "dft", "known_error": "In our tests on three crystals of molecules or rare-gas atoms the refractive index was 6 to 9% too high, partly because their relaxed cells are denser than the measured ones."}, "notes": ["Local fields, which are strong in a molecule or a molecular ion, would lower the index most along its bonds, and can halve the birefringence, though they hardly changed a carbonate's.", "The onsets rest on HSE06's gap, which is too narrow in such crystals, and leave out excitons, which lower a real edge and so take back much of that error, or reverse it. In our two tests, that gap lay 0.3 and 0.4 eV above the measured edge of absorption.", "Coordinates of k are in the reciprocal axes of the conventional cell.", "The remaining notes are on the crystal's structure and ground state.", "In a crystal of molecules, the gap in r²SCAN+rVV10 was typically 35 to 45% narrower than by G₀W₀ in our tests."], "structure": {"cell": {"a": 25.758, "b": 6.115, "c": 8.286, "beta": 105.42}, "sites": [["C", "4a", 0, -0.0023, 0], ["C", "4a", 0.0246, 0.1413, 0.9133], ["C", "4a", 0.1027, 0.5054, 0.7004], ["C", "4a", 0.1472, 0.3665, 0.1646], ["C", "4a", 0.1578, 0.1494, 0.2226], ["C", "4a", 0.1804, 0.4676, 0.0812], ["C", "4a", 0.2021, 0.0408, 0.2018], ["C", "4a", 0.2258, 0.3589, 0.0565], ["C", "4a", 0.2376, 0.1424, 0.1206], ["C", "4a", 0.2609, 0.4572, 0.9719], ["C", "4a", 0.2837, 0.0333, 0.1003], ["C", "4a", 0.3053, 0.3486, 0.9527], ["C", "4a", 0.3171, 0.1344, 0.0181], ["C", "4a", 0.3899, 0.1412, 0.5682], ["C", "4a", 0.4362, 0.2194, 0.5077], ["C", "4a", 0.4552, 0.4318, 0.5476], ["C", "4a", 0.4641, 0.0862, 0.423], ["H", "4a", 0.0177, 0.162, 0.5337], ["H", "4a", 0.0448, 0.4847, 0.3033], ["H", "4a", 0.0596, 0.0938, 0.8726], ["H", "4a", 0.131, 0.0699, 0.285], ["H", "4a", 0.1714, 0.3665, 0.5364], ["H", "4a", 0.2104, 0.1246, 0.7484], ["H", "4a", 0.2519, 0.3792, 0.4217], ["H", "4a", 0.2916, 0.1317, 0.6467], ["H", "4a", 0.3317, 0.4236, 0.8858], ["H", "4a", 0.3727, 0.0922, 0.8842], ["H", "4a", 0.4347, 0.4639, 0.117], ["H", "4a", 0.4526, 0.0829, 0.8941], ["O", "4a", 0.0707, 0.3788, 0.2696], ["O", "4a", 0.0968, 0.3096, 0.6717], ["O", "4a", 0.3794, 0.2322, 0.689], ["N", "4a", 0.007, 0.3455, 0.8757], ["N", "4a", 0.3625, 0.0327, 0.9868]], "relaxed_in": "r²SCAN+rVV10", "starting_structure": "a measured one from the Crystallography Open Database"}, "values": {"refractive_index_at_long_wavelengths": 1.92, "electronic_permittivity": 3.69, "refractive_index_at_589_nm": 2.03, "refractive_index_at_589_nm_by_polarisation": {"at 34° from c": 1.63, "along b": 2.01, "at 18° from a": 2.38}, "birefringence_at_long_wavelengths": 0.598, "birefringence_at_589_nm": 0.75, "abbe_number": 9.7, "onset_of_direct_absorption_at_1_per_μm_eV": 3.18, "onset_above_band_gap_eV": 0.2, "onset_of_direct_absorption_at_10_per_μm_eV": 3.31, "direct_absorption_at_589_nm_per_μm": 0, "efficiency_of_an_ideal_solar_cell_0.5_μm_thick_by_direct_absorption_percent": 3.0}, "ground_state": {"method": "r²SCAN+rVV10", "program": "dft", "energy_above_hull_meV_per_atom": 187, "magnetic_order": "none"}, "notes_on_the_results": {"notes": ["Every transition is moved up by 0.65 eV, which makes the least direct gap 3.00 eV, as in HSE06. That is also its band gap, to within 0.02 eV.", "The transition across r²SCAN+rVV10's least direct gap, at the zone-boundary point k = (1, 0, 0), is forbidden or nearly so: its Kane energy 2|p|²/m is under 0.01 eV. The first transition at that point whose mean Kane energy is 1 eV or more lies 1.66 eV higher.", "Some polarisation reaches 1 per μm at 3.16 eV, and at 3.31 eV all of them do, a spread of 0.15 eV. The first polarisation lies at 7° from a and the last at 32° from c, 81° apart.", "Up to 10 eV, the mean ε₂, smoothed by 0.1 eV, has 7 peaks, of which the lowest in energy and the most prominent are 2.7 at 3.4 eV, 4.2 at 4.0 eV, 5.3 at 4.6 eV and 1.7 at 7.8 eV.", "Sunlight (AM1.5G) offers 2.0 mA/cm² above the band gap of 2.98 eV, of which a film 500 nm thick on a mirror, with no reflection at its front, absorbs 1.2. With only the radiative loss of a perfect absorber with that gap, a film's efficiency would be 3.0%.", "The remaining notes are on the crystal's structure and ground state.", "Its volume ends 7% smaller than in the measured structure from which it began. The calculation leaves out thermal and zero-point expansion."]}, "run_times": {"this_property": ["HSE06 single point with band energies (68 atoms, 15 k-points, bands at 6 k-points): 2.2 min on 16 vCPUs (Intel Xeon).", "r²SCAN+rVV10 single point with independent-particle optics (68 atoms, 36 k-points, 265 bands, k·p interpolation between the k-points): 36 s on 16 vCPUs (AMD EPYC).", "r²SCAN+rVV10 single point with independent-particle optics (68 atoms, 36 k-points, 1 k-point for the optics, 87 empty bands): 71 s on 16 vCPUs (Intel Xeon).", "Together these used 65 vCPU-minutes."]}}